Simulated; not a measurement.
{"subject": "A step of wet etching: the Ga–P bond of Ga(OH)₂(H₂O)–PH₂, attacked in water by H₃O⁺ (hydrolysis), with 6 further water molecules", "context": "The cluster is a free molecule that stands for one site of GaP, with no lattice to hold it. A metal starts with at most four neighbours here, fewer than it has in many solids, and so may react far more easily than its film. Its levels include its uptake of water, which is taken to be fast, so they aren't like for like with a nonmetal's. It can take up only the case's own few waters, which it shares with any second metal, so it may still have too few. The etchant is met in acid baths. Clusters and etchants are crossed systematically, so this needn't be a workable etch, and one step's rate isn't a film's etch rate.", "cluster_smiles": "[OH][Ga:1]([OH])(<-[OH2])[PH2:2]", "etchant_smiles": "[OH3+:3]", "numbered_atoms": "1 is the centre, 2 leaves it, and 3 or an atom like it attacks. Protons on N, O, S and halogens are free to move, so the names are of the starting forms.", "total_charge": 1, "method": {"search": "A learned potential (OrbMol-v2), with a correction for the solvent that we fitted to DFT, searched at random for the complexes, intermediates and saddles, with protons passing directly or by way of the other molecules. It kept only paths on which the named etchant breaks the named bond, though a water may bind the centre too, and which leave the cluster's other bonds whole. So an attack by another of the molecules, on another bond or on a capping group may be faster. Most of that search ran on a quicker network that we taught to copy the potential, which then refined the lowest. A second search tried more of the waters on each metal, and other ways of sharing them and their protons, at the minima and saddles of the likelier paths, and a third did so again at those that then seemed to decide the barrier. DFT converged those that seemed clearly lower, and ωB97M-V chose among them. B3LYP-D4 binds each of a metal's ligands about 10 kJ/mol more weakly than ωB97M-V. That, and its liking for H₃O⁺, were then allowed for in choosing those forms, the paths and the side wells. All structures are closed shells, so no path by way of radicals, or of the solid's own electrons and holes, was searched.", "structures_and_vibrations": "B3LYP-D4 in PySCF, in a C-PCM continuum of water with SMD's radii (but at least 2 Å for metals), then converged the lowest candidates, followed each saddle downhill to both its ends by relaxations in short steps, and gave the vibrations, by differences of its forces. Its basis is def2-SVP on H to F, and def2-TZVP on heavier atoms without the main groups' f functions, with diffuse functions on N, chalcogens and halogens. Every structure, vibration and energy here is from DFT or beyond. ", "energies": "Final energies are single points by PySCF, in the def2-TZVPD basis with density fitting, in SMD's continuum of water at 25 °C, with SMD18's radii for Br and I and at least 2 Å for each metal. Elements past Kr have def2's scalar-relativistic core potentials, and there is no other relativity, no spin–orbit coupling and no counterpoise correction. The second continuum is C-PCM, with 1.2 times the van der Waals radii (1.32 Å for H, and at least 2.4 Å for metals) and no surface tensions. The values in a vacuum are on the same structures. There most ions with two or more negative charges don't bind their last electrons, which only the basis holds in. CCSD(T) is a composite estimate of its basis limit in a vacuum, with ωB97M-V's solvation energy added: Hartree–Fock in quadruple zeta, MP2's correlation extrapolated from triple and quadruple zeta (both by PySCF), and Psi4's DLPNO-CCSD(T) less its local MP2 in triple zeta, with its normal cut-offs, but for a tight one on pairs and looser ones on triples. The bases are jun-cc-pV(n+d)Z for H, B to F and Al to Cl, cc-pwCVnZ for the d block, and aug-cc-pwCVnZ less its highest diffuse shell for the heavier p block, with core potentials from Cu on. The d block's outer cores and the heavier p block's d shells are correlated, and other cores are frozen. On 14 small reactions of ours, the local approximation was 0.014 eV (0.6% of their mean size) from canonical CCSD(T) on average, and at most 0.04 eV (3%), and bound every complex a little too weakly.", "charges_and_bond_orders": "Charges, Wiberg's bond orders (both in intrinsic atomic orbitals) and frontier levels are ωB97M-V's in SMD. Atoms are numbered by their lines in that point's own structure, and angles are in degrees.", "free_energies": "A free energy adds to each method's energy the zero-point and thermal terms of a rigid rotor and harmonic oscillator, with Grimme's free-rotor entropy for soft modes, at 1 mol/L. Each state is the lowest arrangement that was found for it, with no symmetry number or entropy of conformers, so values are for one bond. Changes of conformer and of hydrogen bonds, the moves of protons away from an intermediate's centre or within the reactants' and products' complexes, and a metal's uptake of water are all taken to be fast.", "barriers_and_rates": "The barrier is the largest rise in free energy along the path, from the separate reactants, their complex, or any intermediate that is reached before that rise's top. B3LYP-D4, with estimated thermal terms, judges which minima off the path are so reached. But where such a minimum seemed deep enough to raise the barrier, and its way in lay within about 30 kJ/mol of that top, ωB97M-V at 25 °C settles it for all methods. Every method's barrier is along the path that is lowest by ωB97M-V, which needn't be its own lowest. Rates are Eyring's, with no tunnelling or recrossing. The continuum is that of pure water at 25 °C at every temperature, which is a rough stand-in for a hot or concentrated bath, and its own entropy is counted in the energy. Bringing molecules together costs a gas's entropy here, so a barrier from the separate reactants probably grows too fast with temperature, by roughly 15 kJ/mol in 100 K, and these rates give no reliable activation energy."}, "known_errors": "These calculations missed their check against measurements, in every method. On 31 measured rates of molecules in water, ωB97M-V's barriers are 13 kJ/mol (17%) off on average, which is over a hundredfold in rate. It orders 49 of 53 clearly different pairs of molecules' rates rightly, but its differences are about as far off as the measured ones are large. Against 19 etch rates of Si, Ge and their compounds, each taken as one site's barrier, it's 27 kJ/mol (30%) off, and orders only 16 of 21 clear pairs rightly, so it doesn't predict selectivities. Its 22 activation energies are 30 kJ/mol (51%) too low on average. No molecule tested an oxidation, fluoride's attack on Si, or any bond of Si or Ge but Si–O, and nothing tested HfO₂, ZrO₂, a low-k film or any III–V compound but AlN. For metals, ωB97M-V's barriers are 15 kJ/mol (29%) too low on average for eight exchanges on dissolved Al and Ga. Against nine etch rates of metals' oxides they are 44 (54%) too low, and order only 8 of 14 clear pairs rightly. Water's own path also runs in such a bath, so a barrier above water's doesn't mean that this etchant slows the step. In our own tests, three new searches in place of the one, with an earlier and less thorough way of following them up, moved 102 barriers by 4 kJ/mol (6%) on average, 13 of them by over 10, and by at most 26. Converging and vibrating the structures again in a triple-zeta basis on every atom moved 21 smaller cases' barriers by 1.2 kJ/mol (1.4%) on average, and by at most 4. The forces leave out the grid's response. Adding it, on a finer grid, moved 34 structures' free energies by 0.3 kJ/mol on average (0.4% of a typical barrier), and by at most 3.", "separate_reactants": {"about": "The zero of every level is the cluster alone at 1 mol/L, and the etchant together with its waters at 1 mol/L, each in the continuum. Its metal has taken up no more water there, so the other levels include any that it then binds. The etchant's waters are arranged as in a further search, for forms with fewer hydrogen bonds, whose softer vibrations lower the free energy. ", "cluster": {"centre": "Ga2", "centre's_charge": 1.12, "centre's_neighbours": [{"atoms": "Ga2–P5", "group": "PH₂, which leaves", "length_ang": 2.334, "bond_order": 0.93, "charge": -0.23}, {"atoms": "Ga2–O1", "group": "OH", "length_ang": 1.851, "bond_order": 0.69, "charge": -0.94, "hydrogen_bonds_accepted": 0, "angle_from_the_leaving_atom": 122}, {"atoms": "Ga2–O3", "group": "OH", "length_ang": 1.849, "bond_order": 0.69, "charge": -0.94, "hydrogen_bonds_accepted": 0, "angle_from_the_leaving_atom": 123}, {"atoms": "Ga2–O4", "group": "OH₂", "length_ang": 2.085, "bond_order": 0.33, "charge": -0.68, "hydrogen_bonds_accepted": 0, "angle_from_the_leaving_atom": 106}], "highest_filled_eV": -9.185, "lowest_empty_eV": 0.52}, "etchant_with_its_waters": {"molecules": "H₃O⁺ + 6 H₂O", "highest_filled_eV": -11.662, "imaginary_modes_counted_as_real_per_cm": ["61i", "9i"]}}, "mechanism": "hydrolysis, in which the metal's uptake of water isn't counted as a step of its own", "lowest_path_found": [{"point": "the reactants' complex", "molecules": "GaH₇PO₃⁺ + 7 H₂O", "free_energy_at_25_C_kJ_per_mol": {"ωB97M-V": -26.7, "PBE0-D3(BJ)": -36.5, "r²SCAN-D4": -35.0, "LC-ωPBE-D3(BJ)": -24.9, "ωB97M-V in C-PCM": -39.4}, "energy_without_thermal_terms_by_ωB97M-V_kJ_per_mol": -116.7, "centre": "Ga2", "centre's_charge": 1.13, "centre's_neighbours": [{"atoms": "Ga2–P5", "group": "PH₂, which leaves", "length_ang": 2.322, "bond_order": 0.98, "charge": -0.19}, {"atoms": "Ga2–O1", "group": "OH", "length_ang": 1.852, "bond_order": 0.68, "charge": -0.87, "hydrogen_bonds_accepted": 1, "angle_from_the_leaving_atom": 126}, {"atoms": "Ga2–O3", "group": "OH₂", "length_ang": 1.951, "bond_order": 0.46, "charge": -0.72, "hydrogen_bonds_accepted": 0, "angle_from_the_leaving_atom": 108}, {"atoms": "Ga2–O4", "group": "OH₂", "length_ang": 1.943, "bond_order": 0.47, "charge": -0.72, "hydrogen_bonds_accepted": 0, "angle_from_the_leaving_atom": 114}]}, {"point": "saddle 1", "what": "Between the two ends of its descents, H15 moves from O10 to O12 and H33 moves from O12 to P5.", "unstable_mode_per_cm": "1110i", "that_mode_mostly_changes": ["O12–H33", "P5–H33"], "free_energy_at_25_C_kJ_per_mol": {"ωB97M-V": 45.1, "PBE0-D3(BJ)": 23.3, "r²SCAN-D4": 17.8, "LC-ωPBE-D3(BJ)": 33.0, "ωB97M-V in C-PCM": 34.7}, "energy_without_thermal_terms_by_ωB97M-V_kJ_per_mol": -34.5, "centre": "Ga2", "centre's_charge": 1.18, "centre's_neighbours": [{"atoms": "Ga2–P5", "group": "PH₃, which leaves", "length_ang": 2.352, "bond_order": 0.82, "charge": 0.05}, {"atoms": "Ga2–O1", "group": "OH", "length_ang": 1.847, "bond_order": 0.68, "charge": -0.88, "hydrogen_bonds_accepted": 1, "angle_from_the_leaving_atom": 121}, {"atoms": "Ga2–O3", "group": "OH", "length_ang": 1.867, "bond_order": 0.61, "charge": -0.85, "hydrogen_bonds_accepted": 2, "angle_from_the_leaving_atom": 112}, {"atoms": "Ga2–O4", "group": "OH₂", "length_ang": 1.938, "bond_order": 0.48, "charge": -0.73, "hydrogen_bonds_accepted": 0, "angle_from_the_leaving_atom": 104}], "other_changing_bonds": [{"atoms": "P5–H33", "length_ang": 1.644, "bond_order": 0.59}, {"atoms": "O10–H15", "length_ang": 1.566, "bond_order": 0.18}, {"atoms": "O12–H15", "length_ang": 1.024, "bond_order": 0.67}, {"atoms": "O12–H33", "length_ang": 1.303, "bond_order": 0.34}]}, {"point": "intermediate 1", "what": "an intermediate with the bond whole, and no new group other than water on the metal", "molecules": "GaH₉PO₄⁺ + 6 H₂O", "free_energy_at_25_C_kJ_per_mol": {"ωB97M-V": -9.8, "PBE0-D3(BJ)": -9.4, "r²SCAN-D4": -20.6, "LC-ωPBE-D3(BJ)": -10.2, "ωB97M-V in C-PCM": -16.9}, "energy_without_thermal_terms_by_ωB97M-V_kJ_per_mol": -98.1, "centre": "Ga2", "centre's_charge": 1.24, "centre's_neighbours": [{"atoms": "Ga2–P5", "group": "PH₃, which leaves", "length_ang": 2.712, "bond_order": 0.44, "charge": 0.22}, {"atoms": "Ga2–O1", "group": "OH₂", "length_ang": 2.008, "bond_order": 0.4, "charge": -0.71, "hydrogen_bonds_accepted": 0, "angle_from_the_leaving_atom": 175}, {"atoms": "Ga2–O3", "group": "OH", "length_ang": 1.856, "bond_order": 0.65, "charge": -0.87, "hydrogen_bonds_accepted": 1, "angle_from_the_leaving_atom": 91}, {"atoms": "Ga2–O4", "group": "OH", "length_ang": 1.85, "bond_order": 0.67, "charge": -0.87, "hydrogen_bonds_accepted": 1, "angle_from_the_leaving_atom": 91}, {"atoms": "Ga2–O9", "group": "OH₂", "length_ang": 1.958, "bond_order": 0.45, "charge": -0.72, "hydrogen_bonds_accepted": 0, "angle_from_the_leaving_atom": 82}]}, {"point": "saddle 2", "what": "Between the two ends of its descents, Ga2–P5 breaks.", "unstable_mode_per_cm": "35i", "that_mode_mostly_changes": ["Ga2–P5"], "free_energy_at_25_C_kJ_per_mol": {"ωB97M-V": -11.8, "PBE0-D3(BJ)": -9.0, "r²SCAN-D4": -19.5, "LC-ωPBE-D3(BJ)": -9.2, "ωB97M-V in C-PCM": -17.3}, "energy_without_thermal_terms_by_ωB97M-V_kJ_per_mol": -99.3, "note": "By ωB97M-V, with the thermal terms, it lies under a neighbouring minimum, and so is no barrier from that side.", "centre": "Ga2", "centre's_charge": 1.3, "centre's_neighbours": [{"atoms": "Ga2–P5", "group": "PH₃, which leaves", "length_ang": 3.059, "bond_order": 0.27, "charge": 0.14}, {"atoms": "Ga2–O1", "group": "OH₂", "length_ang": 1.963, "bond_order": 0.44, "charge": -0.71, "hydrogen_bonds_accepted": 0, "angle_from_the_leaving_atom": 176}, {"atoms": "Ga2–O3", "group": "OH", "length_ang": 1.839, "bond_order": 0.68, "charge": -0.87, "hydrogen_bonds_accepted": 1, "angle_from_the_leaving_atom": 85}, {"atoms": "Ga2–O4", "group": "OH", "length_ang": 1.834, "bond_order": 0.69, "charge": -0.87, "hydrogen_bonds_accepted": 1, "angle_from_the_leaving_atom": 86}, {"atoms": "Ga2–O9", "group": "OH₂", "length_ang": 1.939, "bond_order": 0.46, "charge": -0.72, "hydrogen_bonds_accepted": 0, "angle_from_the_leaving_atom": 79}], "other_imaginary_modes_counted_as_real_per_cm": ["48i"]}, {"point": "the products' complex", "molecules": "GaH₆O₄⁺ + H₃P + 6 H₂O", "free_energy_at_25_C_kJ_per_mol": {"ωB97M-V": -24.5, "PBE0-D3(BJ)": -25.2, "r²SCAN-D4": -31.7, "LC-ωPBE-D3(BJ)": -24.2, "ωB97M-V in C-PCM": -29.4}, "energy_without_thermal_terms_by_ωB97M-V_kJ_per_mol": -96.3, "centre": "Ga2", "centre's_charge": 1.42, "centre's_neighbours": [{"atoms": "Ga2–P5", "group": "PH₃, which leaves", "length_ang": 4.041, "bond_order": 0, "charge": 0.05}, {"atoms": "Ga2–O1", "group": "OH₂", "length_ang": 1.917, "bond_order": 0.49, "charge": -0.72, "hydrogen_bonds_accepted": 0}, {"atoms": "Ga2–O3", "group": "OH", "length_ang": 1.831, "bond_order": 0.7, "charge": -0.87, "hydrogen_bonds_accepted": 1}, {"atoms": "Ga2–O4", "group": "OH₂", "length_ang": 1.918, "bond_order": 0.48, "charge": -0.72, "hydrogen_bonds_accepted": 0}, {"atoms": "Ga2–O9", "group": "OH", "length_ang": 1.827, "bond_order": 0.71, "charge": -0.87, "hydrogen_bonds_accepted": 1}]}], "barrier": {"at_25_C_kJ_per_mol": {"ωB97M-V": 71.8, "PBE0-D3(BJ)": 59.8, "r²SCAN-D4": 52.8, "LC-ωPBE-D3(BJ)": 58.0, "ωB97M-V in C-PCM": 74.1}, "range_over_the_methods_kJ_per_mol": 21.3, "that_range_as_percent_of_ωB97M-V's_barrier": 30, "by_ωB97M-V_it_runs": "from the reactants' complex to saddle 1", "its_parts_by_ωB97M-V_kJ_per_mol": {"energy_in_a_vacuum": 93.4, "the_continuum": -11.1, "zero_point_energy": -12.5, "thermal_enthalpy": -2.3, "minus_T_times_entropy": 4.3}, "the_same_rise_by_the_structures'_B3LYP-D4_kJ_per_mol": 61.6}, "rates": [{"celsius": 25, "barrier_by_ωB97M-V_kJ_per_mol": 71.8, "log10_of_the_rate_per_second_with_1_mol_per_L_of_etchant": {"ωB97M-V": 0.2, "PBE0-D3(BJ)": 2.3, "r²SCAN-D4": 3.5, "LC-ωPBE-D3(BJ)": 2.6, "ωB97M-V in C-PCM": -0.2}}, {"celsius": 80, "barrier_by_ωB97M-V_kJ_per_mol": 72.4, "log10_of_the_rate_per_second_with_1_mol_per_L_of_etchant": {"ωB97M-V": 2.2, "PBE0-D3(BJ)": 3.9, "r²SCAN-D4": 5.0, "LC-ωPBE-D3(BJ)": 4.2, "ωB97M-V in C-PCM": 1.8}}, {"celsius": 160, "barrier_by_ωB97M-V_kJ_per_mol": 81.1, "log10_of_the_rate_per_second_with_1_mol_per_L_of_etchant": {"ωB97M-V": 3.2, "PBE0-D3(BJ)": 5.6, "r²SCAN-D4": 6.4, "LC-ωPBE-D3(BJ)": 4.6, "ωB97M-V in C-PCM": 3.8}}], "net_reaction": {"about": "That bond's reaction with the neutral reagent, between separate molecules in the continuum with no explicit water, each at 1 mol/L but for water, which is pure. Against eight measured equilibria, ωB97M-V's net reactions are 28 kJ/mol (109%) too favourable for the four in which HF replaces a borate's OH, and 6 (47%) off on average for the rest.", "smiles": "O + [OH][Ga]([OH])(<-[OH2])[PH2] >> P + [OH][Ga]([OH])([OH])<-[OH2]", "free_energy_at_25_C_kJ_per_mol": {"ωB97M-V": -19.5, "PBE0-D3(BJ)": -9.1, "r²SCAN-D4": -17.5, "LC-ωPBE-D3(BJ)": -17.4, "CCSD(T)": -17.9, "ωB97M-V in C-PCM": -21.0}, "energy_without_thermal_terms_by_ωB97M-V_kJ_per_mol": -0.2}, "starts_in_the_search": 11114, "series": ["Ga(OH)₂(H₂O) bound to an element of group V, in which what changes is the group that leaves", "M(OH)₂(H₂O)–PH₂, in which what changes is the element M", "Ga(OH)₂(H₂O)–PH₂ with each etchant"], "structures_ang": {"the separate cluster": ["O -1.151 -0.376 1.801", "Ga -0.416 0.372 0.276", "O -0.012 2.095 0.812", "O 1.518 -0.405 0.326", "P -1.247 -0.120 -1.848", "H -1.547 -1.241 1.620", "H 0.282 2.644 0.070", "H 1.588 -1.322 0.006", "H 1.930 -0.399 1.209", "H -0.044 0.250 -2.509", "H -0.902 -1.498 -1.764"], "the reactants' complex": ["O 1.869 -1.936 1.387", "Ga 0.240 -1.108 1.685", "O 0.630 0.790 1.463", "O -0.655 -1.606 0.035", "P -1.092 -1.357 3.572", "O 3.019 -1.100 -0.849", "O 0.155 1.369 -2.389", "O -2.164 1.875 -1.142", "O 2.236 1.455 -0.516", "O -1.438 2.371 1.428", "O -3.014 -0.556 -0.274", "O 0.706 -1.370 -2.204", "H 2.430 -1.944 2.176", "H -0.173 1.410 1.461", "H -0.151 -1.530 -0.834", "H -1.580 -1.209 -0.092", "H -2.174 -0.653 2.971", "H -1.568 -2.638 3.179", "H 2.689 -1.467 0.023", "H 3.889 -1.494 -1.015", "H 1.248 1.067 0.719", "H 0.888 1.588 -1.773", "H 0.243 0.396 -2.487", "H -2.695 2.482 -1.679", "H -1.315 1.716 -1.645", "H 2.924 2.110 -0.325", "H 2.700 0.596 -0.692", "H -1.782 2.264 0.505", "H -2.135 2.017 2.003", "H -3.407 -0.429 0.604", "H -2.810 0.356 -0.603", "H 0.648 -2.107 -2.831", "H 1.637 -1.359 -1.862"], "saddle 1": ["O -0.690 -2.270 -2.168", "Ga -0.447 -1.467 -0.522", "O -1.442 0.113 -0.511", "O 1.390 -0.851 -0.471", "P -0.708 -2.680 1.475", "O 1.990 0.349 1.761", "O 0.468 -0.889 -4.184", "O 1.816 0.751 -2.459", "O -0.085 2.321 -1.225", "O -1.578 1.197 2.003", "O 0.678 2.701 1.363", "O -1.033 -0.726 3.643", "H -0.435 -3.205 -2.169", "H -2.308 0.004 -0.934", "H -1.267 0.072 3.047", "H 1.624 -0.225 -1.244", "H 0.365 -3.586 1.572", "H -1.802 -3.547 1.297", "H 2.943 0.478 1.877", "H 1.654 -0.387 0.391", "H 1.606 1.258 1.676", "H -0.243 -0.481 -4.702", "H 0.007 -1.423 -3.482", "H 1.175 1.440 -2.168", "H 1.344 0.244 -3.168", "H -0.663 1.535 -1.019", "H -0.657 2.968 -1.663", "H -1.599 0.776 1.105", "H -0.824 1.824 1.943", "H 0.981 3.591 1.598", "H 0.456 2.722 0.398", "H -1.826 -0.925 4.171", "H -0.889 -1.681 2.769"], "intermediate 1": ["O 1.813 0.651 0.026", "Ga -0.095 1.222 0.282", "O 0.094 1.134 2.127", "O 0.146 2.677 -0.835", "P -2.737 1.779 0.523", "O 2.347 0.169 -2.520", "O 0.459 1.940 -3.414", "O 1.042 -2.097 -1.489", "O -0.778 -0.396 -0.581", "O 0.087 -1.454 2.774", "O 2.112 -1.841 1.013", "O -2.013 -1.935 1.116", "H 2.011 -0.229 0.447", "H -0.598 1.611 2.607", "H -0.547 3.348 -0.747", "H 1.445 -1.835 1.746", "H -3.481 1.912 -0.668", "H -3.139 2.959 1.182", "H 1.666 0.741 -2.955", "H 1.933 -0.714 -2.443", "H -3.547 0.845 1.204", "H -0.364 1.530 -3.721", "H 0.271 2.240 -2.485", "H 0.710 -2.968 -1.757", "H 1.497 -2.225 -0.623", "H -1.322 -0.983 0.045", "H -0.093 -1.009 -0.988", "H 0.090 -0.461 2.650", "H 0.148 -1.616 3.727", "H 2.944 -2.158 1.395", "H -2.824 -1.529 1.459", "H -1.348 -1.850 1.845", "H 2.072 0.540 -0.942"], "saddle 2": ["O 1.927 0.634 -0.003", "Ga 0.062 1.191 0.252", "O 0.097 1.141 2.091", "O 0.109 2.652 -0.855", "P -2.908 1.835 0.606", "O 2.393 0.123 -2.523", "O 0.545 1.921 -3.431", "O 1.020 -2.102 -1.480", "O -0.749 -0.365 -0.575", "O 0.118 -1.445 2.769", "O 2.146 -1.829 1.005", "O -2.002 -1.881 1.120", "H 2.113 -0.248 0.432", "H -0.634 1.629 2.498", "H -0.679 3.210 -0.777", "H 1.476 -1.818 1.736", "H -3.557 2.801 -0.199", "H -3.439 2.260 1.847", "H 1.728 0.713 -2.962", "H 1.953 -0.749 -2.449", "H -3.818 0.776 0.380", "H -0.264 1.517 -3.779", "H 0.314 2.217 -2.512", "H 0.680 -2.972 -1.739", "H 1.491 -2.228 -0.622", "H -1.307 -0.929 0.061", "H -0.092 -1.007 -0.991", "H 0.109 -0.454 2.649", "H 0.187 -1.608 3.722", "H 2.967 -2.175 1.384", "H -2.818 -1.494 1.473", "H -1.339 -1.817 1.852", "H 2.172 0.503 -0.980"], "the products' complex": ["O 1.846 0.269 -0.280", "Ga 0.235 -0.169 0.661", "O -0.264 1.196 1.774", "O -1.115 -0.168 -0.702", "P -1.689 -1.543 3.938", "O 2.026 -0.943 -2.570", "O -0.238 3.444 0.334", "O 0.053 -3.824 -0.525", "O 0.479 -1.869 1.284", "O 2.202 2.810 -0.659", "O -0.478 -2.032 -2.421", "O -1.458 2.176 -1.736", "H 2.010 1.265 -0.419", "H 0.241 1.205 2.601", "H -1.281 0.736 -1.144", "H -1.069 -2.341 -3.124", "H -2.900 -0.938 3.513", "H -1.296 -0.473 4.782", "H 2.120 -0.317 -3.305", "H 1.130 -1.344 -2.677", "H -2.279 -2.320 4.969", "H -0.284 2.692 0.988", "H -0.534 4.242 0.795", "H 0.890 -4.295 -0.655", "H 0.241 -3.142 0.176", "H -0.072 -2.021 2.076", "H -0.954 -0.856 -1.423", "H 1.373 3.200 -0.285", "H 2.925 3.171 -0.123", "H -0.316 -2.806 -1.808", "H -2.392 2.418 -1.826", "H -1.098 2.762 -1.023", "H 1.945 -0.185 -1.186"]}, "run_times": ["search by a learned potential (OrbMol-v2) plus a model of solvation (33 atoms): 823 s on 32 vCPUs (AMD EPYC).", "convergence of saddles, with the descents to their ends, by B3LYP-D4 in C-PCM water, in PySCF, 2 runs (33 atoms): 723 to 867 s each on 16 vCPUs (AMD EPYC).", "relaxation of the lowest candidates by B3LYP-D4 in C-PCM water, in PySCF, 3 runs (33 atoms): 634 to 764 s each on 16 vCPUs (AMD EPYC, Intel Xeon).", "search by a learned potential (OrbMol-v2) plus a model of solvation, 5 runs (11 to 33 atoms): 83 to 1,090 s each on 16 vCPUs (AMD EPYC, Intel Xeon).", "vibrations by B3LYP-D4 in C-PCM water, in PySCF, 5 runs (33 atoms): 941 to 1,104 s each on 32 vCPUs (AMD EPYC, Intel Xeon).", "def2-TZVPD single points in PySCF, in four functionals in SMD water, and in ωB97M-V also in C-PCM and a vacuum, 5 runs (33 atoms): 765 to 822 s each on 8 vCPUs (AMD EPYC).", "relaxation of the lowest candidates by B3LYP-D4 in C-PCM water, in PySCF, 5 runs (3 to 22 atoms): 14 to 239 s each on 4 vCPUs (AMD EPYC).", "vibrations by B3LYP-D4 in C-PCM water, in PySCF, 4 runs (3 to 11 atoms): 7 to 197 s each on 4 vCPUs (AMD EPYC).", "vibrations by B3LYP-D4 in C-PCM water, in PySCF (22 atoms): 265 s on 16 vCPUs (AMD EPYC).", "search by a learned potential (OrbMol-v2) plus a model of solvation, 3 runs (3 to 10 atoms): 10 to 220 s each on 4 vCPUs (AMD EPYC).", "def2-TZVPD single points in PySCF, in four functionals in SMD water, and in ωB97M-V also in C-PCM and a vacuum, 5 runs (3 to 22 atoms): 18 to 389 s each on 4 vCPUs (AMD EPYC, Intel Xeon)."]}